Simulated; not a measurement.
{"material": "amorphous SiO₂/largely crystalline HfO₂ with an oxide layer of 50% La and 50% U", "family": "dipole layers between amorphous silica and largely crystalline hafnia", "design": {"dopant": "U", "codopant": "La", "share": 50}, "added_cations_1e14_per_cm2": {"La": 3.63, "U": 3.63}, "method": "Learned potentials made this structure. NEP89 quenched the two films, and PET-MAD relaxed them, and then, with every mass set to 25 u, melted the middle of the stack at 5000 K, held it at 3200 K for 4.5 ps, cooled it to 1400 K in 9 ps and then to 100 K, and relaxed it. r²SCAN at 500 eV (PAW, Γ point, dipole correction) then relaxed it for up to 12 steps, towards 0.12 eV/Å. Atoms tagged 0 stayed where the potentials put them, and those tagged 2 moved as one body. The undoped stacks' and crystalline oxides' values were calculated beforehand in the DFT code, with the same PAW files. A threshold shift is the vacuum step of a blank, which is the same stack with a layer of HfO₂, less this stack's.", "check_against_measurements": "This method missed its check: for six elements, differences between mean shifts were 0.32 V off, where 0.25 was allowed and predicting no change gives 0.44. That supports a large change's direction, and not its size. The other quantities are unchecked. No measured shift was compared for U.", "limits": "There is no silicon channel, gate metal or fixed charge, and the layer was put at the interface by hand. The potentials have no explicit long-range electrostatics. PET-MAD's energies favour large dipoles more than r²SCAN's do, so it probably exaggerates differences between layers. The slab's free faces can set its gap. The melt's height is fixed by an assumed volume for each oxide, which the added thickness mostly repeats.", "note": "This is one small glass. Its step scatters from glass to glass by 0.6 to 1.2 V, depending on the layer, so only the mean of many is a prediction. A state's shares are as the DFT code divides it among the atoms, and another division would give other shares.", "zero_of_the_shifts": "The blank only adds HfO₂ to HfO₂, which should shift nothing, yet its vacuum step lies 0.26 ± 0.05 V from that of the stack with no layer, for an unknown cause. So the zero of these shifts is unsure by about that much, and those from the blank were mostly more negative than the measured ones.", "threshold_shift_of_all_cells_V": {"mean": -0.339, "standard_error": 0.064, "cells": 125, "mean_from_the_stack_with_no_layer": -0.081}, "r2SCAN": {"vacuum_step_hafnia_less_silica_eV": -1.164, "slab_gap_eV": 1.8, "highest_filled_state_shares": {"O": 0.95, "Si": 0.0, "Hf": 0.05, "La": 0.0, "U": 0.0}, "lowest_empty_state_shares": {"O": 0.11, "Si": 0.0, "Hf": 0.0, "La": 0.0, "U": 0.89}, "threshold_shift_V": -0.698, "largest_force_left_eV_per_angstrom": 0.919, "dopants": {"La": {"effective_coordination_number": 5.51, "oxygen_bond_angstrom": 2.422, "share_of_its_oxygens_on_Si": 0.52, "share_of_its_oxygens_on_Hf": 0.43}, "U": {"effective_coordination_number": 4.31, "oxygen_bond_angstrom": 2.01, "share_of_its_oxygens_on_Si": 0.11, "share_of_its_oxygens_on_Hf": 0.63}}, "Si_O_Si_bridges": 42, "oxygens_on_one_Si": 12, "O_O_bonds": 0}, "structure_from_the_learned_potentials": {"cell_angstrom": [10.5, 10.5, 30.0], "elements": "O O O O Si O Si O O O O O Si O O Si Si Si O Si Si O O O Si O Si O O Si O O O Si O O O O O Si Si O O Si O O O O O Si Si O O O O O O Si Si O Si O O O Si Si O O Si O O Si O Hf Hf O O O O O O O O O O O O Hf O O Hf Hf O O O Hf Hf O O Hf O Hf Hf O Hf Hf Hf Hf O O Hf O Hf O O O O O O O O O O Hf O O O O Hf Hf Hf Hf O O O O Hf O Hf O O Hf O O O O O La O O U O O U La La O O O U O U O O O O O O O La", "tags": "01001111001000010100011011110001001000001110110010001011111100011010110121211222221112211222122211121112112111222212111121112122211212222221211111111111111111111111111111", "positions_angstrom": [[7.958, 3.794, 7.644], [7.347, 6.773, 16.809], [5.118, 6.359, 5.344], [9.864, 5.05, 6.093], [2.864, 9.698, 9.588], [0.791, 2.902, 9.797], [3.86, 3.048, 10.766], [1.397, 3.131, 17.671], [9.252, 0.925, 7.795], [0.346, 1.408, 5.662], [4.605, 4.276, 11.515], [6.62, 9.999, 7.658], [1.799, 3.466, 8.606], [5.679, 4.941, 7.433], [5.818, 0.955, 5.485], [6.811, 8.508, 14.041], [1.825, 1.175, 6.34], [7.086, 5.256, 16.281], [1.164, 7.209, 6.551], [4.845, 2.131, 6.036], [5.746, 4.946, 5.8], [6.456, 3.816, 9.721], [9.581, 4.232, 13.312], [1.703, 10.051, 6.345], [1.449, 1.829, 10.834], [6.393, 1.362, 16.119], [6.931, 7.534, 10.954], [0.138, 4.86, 15.789], [5.318, 7.782, 7.673], [0.31, 5.913, 7.125], [3.46, 8.271, 5.999], [4.807, 1.783, 10.663], [8.858, 8.914, 8.824], [5.643, 9.071, 8.607], [2.696, 8.738, 10.916], [2.117, 8.838, 8.424], [7.311, 4.863, 5.335], [4.976, 3.59, 5.284], [1.847, 2.175, 7.628], [2.095, 8.552, 6.826], [9.523, 7.564, 9.404], [8.781, 0.275, 12.83], [7.599, 0.691, 9.841], [9.296, 1.217, 6.166], [8.298, 8.098, 14.597], [3.243, 3.64, 9.332], [4.357, 10.012, 8.925], [9.771, 6.56, 8.15], [6.299, 8.692, 10.02], [6.4, 3.652, 8.117], [5.002, 7.804, 6.073], [8.697, 2.614, 5.59], [8.428, 7.073, 10.523], [8.28, 0.032, 5.616], [9.999, 0.095, 10.318], [0.535, 1.391, 12.127], [2.55, 2.681, 11.68], [8.86, 0.047, 9.12], [8.006, 3.952, 13.526], [0.407, 7.697, 10.199], [6.719, 10.214, 6.02], [3.318, 1.574, 5.762], [5.481, 2.404, 7.546], [7.182, 4.336, 12.169], [10.082, 0.045, 11.949], [8.514, 4.124, 6.147], [2.168, 0.607, 10.021], [6.064, 8.851, 5.396], [6.081, 4.688, 11.044], [6.851, 8.108, 12.447], [1.253, 4.799, 7.857], [1.299, 8.073, 11.508], [6.365, 2.457, 22.893], [9.452, 9.415, 20.468], [7.83, 2.455, 24.285], [0.051, 7.944, 16.039], [10.186, 4.128, 21.104], [1.112, 5.958, 22.896], [1.112, 9.462, 22.892], [1.115, 2.46, 22.902], [9.088, 9.47, 22.695], [3.876, 7.711, 24.652], [7.779, 4.317, 20.144], [7.792, 8.219, 20.522], [9.571, 8.532, 18.558], [6.682, 4.203, 24.715], [3.839, 9.472, 22.696], [8.342, 0.912, 15.09], [4.098, 2.234, 16.664], [3.874, 4.209, 24.662], [5.252, 7.706, 23.186], [7.834, 5.954, 24.284], [7.842, 4.323, 17.419], [1.437, 7.71, 24.705], [9.09, 2.458, 22.703], [5.246, 0.708, 23.185], [6.195, 4.37, 18.852], [2.1, 2.337, 20.459], [2.503, 0.881, 14.754], [10.496, 0.71, 23.187], [5.183, 0.709, 21.096], [6.259, 9.437, 20.508], [1.068, 7.78, 18.835], [6.687, 7.705, 24.711], [4.144, 6.15, 20.542], [5.359, 0.888, 17.846], [7.835, 9.459, 24.282], [4.189, 2.354, 20.471], [10.255, 0.875, 21.02], [5.733, 9.55, 18.588], [2.584, 5.958, 24.282], [6.362, 9.457, 22.896], [2.583, 2.459, 24.29], [9.122, 4.209, 24.659], [5.984, 2.337, 19.105], [1.43, 0.707, 24.714], [2.95, 5.973, 16.96], [10.197, 5.724, 18.692], [10.357, 7.546, 20.961], [5.468, 6.223, 19.045], [9.121, 0.707, 24.66], [2.302, 8.582, 17.467], [5.027, 4.225, 21.012], [9.295, 5.739, 20.499], [6.679, 0.708, 24.711], [4.865, 1.99, 13.456], [3.872, 0.71, 24.658], [1.434, 4.211, 24.716], [10.499, 7.71, 23.183], [8.769, 2.291, 20.601], [8.71, 8.277, 16.731], [10.498, 4.207, 23.191], [1.037, 9.627, 19.716], [9.089, 5.96, 22.699], [9.126, 7.711, 24.652], [3.842, 5.955, 22.699], [2.583, 9.462, 24.28], [3.839, 2.462, 22.704], [5.246, 4.204, 23.19], [4.348, 10.134, 16.312], [6.363, 5.953, 22.9], [9.987, 3.937, 17.378], [5.069, 7.829, 21.101], [8.145, 10.088, 16.572], [10.414, 0.204, 14.926], [7.626, 2.414, 13.79], [6.001, 6.254, 10.758], [10.294, 6.455, 14.091], [2.506, 8.53, 14.69], [5.547, 4.887, 16.692], [1.457, 9.64, 15.701], [6.511, 10.164, 14.016], [2.476, 6.756, 19.797], [3.288, 4.089, 16.843], [6.629, 1.051, 11.764], [4.669, 7.662, 16.968], [2.702, 3.854, 15.008], [0.442, 9.226, 12.35], [1.356, 6.844, 12.516], [1.333, 1.29, 19.05], [7.54, 4.977, 14.757], [4.626, 0.876, 14.856], [7.86, 0.4, 20.372], [3.979, 3.973, 18.816], [0.849, 0.453, 17.414], [3.568, 1.059, 18.906], [9.74, 2.392, 18.906], [9.419, 2.421, 15.933], [5.627, 7.857, 14.91], [0.758, 2.71, 14.359]]}, "structure_after_r2SCAN": {"cell_angstrom": [10.5, 10.5, 30.0], "elements": "O O O O Si O Si O O O O O Si O O Si Si Si O Si Si O O O Si O Si O O Si O O O Si O O O O O Si Si O O Si O O O O O Si Si O O O O O O Si Si O Si O O O Si Si O O Si O O Si O Hf Hf O O O O O O O O O O O O Hf O O Hf Hf O O O Hf Hf O O Hf O Hf Hf O Hf Hf Hf Hf O O Hf O Hf O O O O O O O O O O Hf O O O O Hf Hf Hf Hf O O O O Hf O Hf O O Hf O O O O O La O O U O O U La La O O O U O U O O O O O O O La", "tags": "01001111001000010100011011110001001000001110110010001011111100011010110121211222221112211222122211121112112111222212111121112122211212222221211111111111111111111111111111", "positions_angstrom": [[7.958, 3.794, 7.644], [7.73, 6.949, 16.483], [5.118, 6.359, 5.344], [9.864, 5.05, 6.093], [2.858, 9.711, 9.582], [0.761, 2.912, 9.77], [3.814, 3.058, 10.733], [1.751, 3.146, 17.195], [9.252, 0.925, 7.795], [0.346, 1.408, 5.662], [4.604, 4.222, 11.543], [6.62, 9.999, 7.658], [1.799, 3.466, 8.606], [5.679, 4.941, 7.433], [5.818, 0.955, 5.485], [6.607, 8.578, 13.78], [1.825, 1.175, 6.34], [7.413, 5.422, 16.058], [1.164, 7.209, 6.551], [4.845, 2.131, 6.036], [5.746, 4.946, 5.8], [6.433, 3.772, 9.723], [9.655, 4.307, 12.93], [1.703, 10.051, 6.345], [1.411, 1.831, 10.789], [6.433, 1.096, 15.341], [6.905, 7.438, 10.856], [0.263, 4.974, 15.399], [5.318, 7.782, 7.673], [0.31, 5.913, 7.125], [3.46, 8.271, 5.999], [4.699, 1.784, 10.469], [8.858, 8.914, 8.824], [5.643, 9.071, 8.607], [2.668, 8.79, 10.937], [2.117, 8.838, 8.424], [7.311, 4.863, 5.335], [4.976, 3.59, 5.284], [1.847, 2.175, 7.628], [2.095, 8.552, 6.826], [9.503, 7.555, 9.391], [8.708, 0.391, 12.774], [7.603, 0.705, 9.808], [9.296, 1.217, 6.166], [8.026, 8.899, 14.551], [3.212, 3.731, 9.34], [4.357, 10.012, 8.925], [9.771, 6.56, 8.15], [6.323, 8.699, 10.03], [6.4, 3.652, 8.117], [5.002, 7.804, 6.073], [8.697, 2.614, 5.59], [8.37, 6.931, 10.368], [8.28, 0.032, 5.616], [9.991, 0.072, 10.306], [0.49, 1.427, 12.087], [2.499, 2.697, 11.649], [8.848, 0.041, 9.104], [8.109, 4.045, 13.278], [0.332, 7.742, 10.282], [6.719, 10.214, 6.02], [3.318, 1.574, 5.762], [5.481, 2.404, 7.546], [7.171, 4.54, 12.057], [10.017, 0.106, 11.927], [8.514, 4.124, 6.147], [2.127, 0.614, 9.986], [6.064, 8.851, 5.396], [6.01, 4.732, 10.968], [7.094, 7.737, 12.429], [1.253, 4.799, 7.857], [1.278, 8.15, 11.54], [6.812, 2.42, 22.48], [9.892, 9.418, 20.081], [8.277, 2.417, 23.873], [-0.046, 7.991, 15.567], [10.613, 4.121, 20.699], [1.559, 5.92, 22.483], [1.56, 9.424, 22.48], [1.562, 2.423, 22.49], [9.535, 9.433, 22.282], [4.323, 7.674, 24.239], [8.197, 4.245, 19.808], [8.238, 8.15, 20.16], [9.911, 8.585, 18.148], [7.13, 4.165, 24.302], [4.286, 9.434, 22.284], [8.457, 1.077, 14.956], [4.464, 2.148, 16.256], [4.322, 4.172, 24.25], [5.699, 7.668, 22.773], [8.282, 5.917, 23.872], [8.223, 4.472, 17.132], [1.885, 7.672, 24.292], [9.538, 2.421, 22.291], [5.693, 0.67, 22.772], [6.573, 4.312, 18.553], [2.538, 2.283, 20.011], [2.262, 0.972, 14.575], [10.944, 0.673, 22.775], [5.651, 0.66, 20.682], [6.704, 9.372, 20.141], [1.349, 7.68, 18.434], [7.135, 7.668, 24.298], [4.535, 6.129, 20.157], [5.966, 0.707, 17.344], [8.282, 9.421, 23.869], [4.639, 2.259, 20.011], [10.716, 0.866, 20.603], [6.109, 9.378, 18.24], [3.032, 5.92, 23.869], [6.809, 9.419, 22.483], [3.03, 2.421, 23.877], [9.569, 4.172, 24.246], [6.426, 2.255, 18.579], [1.878, 0.67, 24.301], [3.178, 5.828, 16.656], [10.614, 5.719, 18.339], [10.795, 7.496, 20.53], [5.866, 6.179, 18.697], [9.569, 0.669, 24.247], [2.302, 8.38, 16.845], [5.495, 4.174, 20.577], [9.645, 5.715, 20.171], [7.126, 0.67, 24.298], [4.648, 1.812, 13.224], [4.32, 0.673, 24.246], [1.881, 4.174, 24.304], [10.947, 7.673, 22.77], [9.211, 2.245, 20.188], [8.741, 8.702, 16.494], [10.946, 4.169, 22.778], [1.424, 9.584, 19.276], [9.536, 5.923, 22.286], [9.574, 7.674, 24.239], [4.289, 5.918, 22.286], [3.031, 9.424, 23.867], [4.287, 2.425, 22.291], [5.694, 4.166, 22.777], [4.484, 10.073, 16.197], [6.81, 5.916, 22.487], [10.384, 4.044, 17.1], [5.5, 7.773, 20.704], [8.029, 10.567, 16.813], [10.199, -0.12, 14.995], [7.673, 2.551, 13.611], [5.836, 6.264, 10.549], [9.96, 6.538, 13.824], [3.081, 9.055, 14.234], [5.904, 4.935, 16.402], [1.461, 9.52, 15.11], [5.873, 9.926, 13.215], [3.001, 6.886, 19.25], [3.714, 4.003, 16.462], [6.546, 1.245, 11.647], [4.727, 7.626, 16.812], [3.034, 3.948, 14.649], [0.425, 9.318, 12.428], [1.352, 6.979, 12.616], [1.803, 1.236, 18.612], [7.813, 5.16, 14.499], [4.426, 0.612, 14.548], [8.299, 0.35, 19.989], [4.377, 3.879, 18.452], [1.343, 0.434, 17.008], [4.05, 0.977, 18.481], [10.19, 2.395, 18.504], [9.669, 2.511, 15.587], [5.64, 7.73, 14.739], [1.004, 3.078, 14.034]]}, "run_times": ["melt and quench of 2 cells with the learned potential PET-MAD, 64 runs (170 atoms): 2,102 to 7,234 s each on 4 vCPUs (AMD EPYC, Intel Xeon).", "r²SCAN relaxation, 128 runs (170 atoms): 391 to 4,549 s each on 16 vCPUs (AMD EPYC, Intel Xeon).", "HSE06 single point, 4 runs (170 atoms): 601 to 2,364 s each on 16 vCPUs (AMD EPYC, Intel Xeon)."]}